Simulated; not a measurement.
{"film": "amorphous InGaZnO₄ (cooled at 270 K/ps)", "defect": "one added H", "series": "Added H atoms in amorphous InGaZnO₄ (cooled at 270 K/ps), from site to site", "method": "Plane-wave PAW DFT in our DFT code, at the one k-point (¼, ¼, ¼) and at the film's own fixed lattice. r²SCAN found the structures, with the middle of a smooth cutoff at 330 eV in the searches and then at 540 eV. HSE06, DD-PBE0 and HISS are single points at those structures, at 510 eV. DD-PBE0 has 1/ε∞ = 0.279 of exact exchange, by the film's calculated ε∞, and HISS is a double range-separated hybrid. An even number of electrons was relaxed without spin, and then tested for a lower magnetic state in r²SCAN, but in the hybrids only at saddles with a narrow gap. \"HSE06, relaxed\" is no single point, but has each structure converged again in HSE06. At each charge DFT relaxed starting structures about the site, and for a full shell that stayed there a learned potential proposed more. The lowest form at the site was taken, which needn't be the lowest in the cell. Where hops were searched, it then settled, step by step, into any lower minimum that it reaches with its electrons kept, either over less than 0.2 eV or, if that minimum is no hop away, by a way no higher than its lowest hop. Values are for the settled form unless they say otherwise. H was searched throughout one sphere, of radius 3.5 Å about an O, so its forms lie at different places. At +1 it's a hydroxyl. At −1 it was searched as H⁻ on metal, and separately as a hydroxyl beside two electrons that metals trap within 4.2 Å of the H, and a level takes the lower of those in each method unless it says otherwise. That second search mostly began by drawing two metals together as the O between them made way. It had no learned potential, hops or settling, so how fast its form arises is unknown, and charge 0 wasn't started from it. A formation energy has the Fermi level at the conduction edge, counts O from ½O₂ and H from ½H₂ at rest, and has Kumagai and Oba's correction for a charge's images. A level (q/q′) is the Fermi level at which those charges tie. Levels are counted from the same method's conduction edge in the perfect cell, with its atoms at rest, so a negative one is in the gap and a positive one in the band. That edge is at Γ, from a 2×2×2 mesh. Electrons that spread over more than a quarter of the atoms are the band's, and give no value. Atoms' shares and charges, lengths and harmonic wavenumbers are r²SCAN's. A free energy adds the ideal gas and three modes for each atom that comes or goes, and no other change in the film's vibrations or edges. To see whether the glass itself had relaxed, each full shell's form was undone, with any missing O put back in the best of up to 25 holes. A form one hop away wasn't, and may include such a gain. It's the end of one of the lowest few hops, and others may end lower. In, Ga and Zn count as bonded to O within 2.65, 2.35 and 2.5 Å, and to H within 2.45, 2.2 and 2.25. A bond to O is broken or made if it passes that by 0.15 Å on both sides. Coordinates are in Å from the O, the vacant site, the H or the middle of two H.", "film's_making": "The film is modelled by 8 cubic, periodic and stoichiometric cells of 168 atoms, with no surface and no hydrogen of their own. A learned potential cooled each from a melt, at 270 K/ps from 1,900 to 700 K, at no pressure. r²SCAN relaxed the cells to zero pressure, though a cube keeps a shear stress of about 1 GPa, and aged them: it put a vacancy (neutral, and +2) or a proton at each O, or a hydride beside each metal atom, relaxed, undid that and relaxed again, and kept any form that was over 0.04 eV lower with no O–O or metal–metal bond. A wider search can still find lower ones. A sputtered or ALD film isn't made so, and its structure may differ.", "known_errors": "At 34 sites r²SCAN's search was repeated with twice the effort and another seed. Of their 60 forms, 49 kept their energy within 0.05 eV. Seven came out lower, by up to 0.4 eV (about 30% of r²SCAN's gap), and four higher, by up to 0.75. Forms in five compositions were relaxed again in cells eight times as large, in r²SCAN at the lower cutoff and with no new search. Some bare vacancies then gave their electrons to the band, and fell by 0.4 to 1.5 eV (30% of r²SCAN's gap or more), so the small cell can hold forms that a film wouldn't. They were all three neutral ones whose filled level lay within 0.3 eV of the conduction edge, three of 13 from there to 0.7, and seven of nine at +1 within 0.6, but none of 13 deeper forms. With electrons kept at the defect, 39 levels moved by 0.05 eV (root mean square; 4% of that gap), and 81 formation energies by 0.06, but 20 others, in which more than five atoms move over 0.5 Å, by 0.18 (15%). At the same structures, 16 r²SCAN levels differed in VASP by 0.04 eV, and 40 formation energies by 0.07 (root mean squares; 3 and 5% of the gap). From each method's conduction edge, 29 levels lay on average 0.57 eV higher in r²SCAN than in the RPA with G₀W₀'s edge, and 0.40 higher in HSE06 (19 and 14% of G₀W₀'s gap). DD-PBE0's and HISS's differed from the RPA's by 2 and 5% of it (root mean squares), though their gaps are 17% wider. Those tests were made before the hydroxyl was searched at −1. With about twice the starts its energy stayed within 0.05 eV at 17 of 24 sites, fell at six, by up to 0.3 eV (about 25% of r²SCAN's gap), and rose at one, by 0.4. A site then also starts from the whole cell's other minima, which lowered about one in eight, by a median of 0.3 eV and up to 1.2. Others may be missed by as much. In cells eight times as large, 20 forms with two electrons trapped beside one H were relaxed again too. Five of the nine whose filled level lay over r²SCAN's conduction edge or within 0.3 eV of it gave them to the band, but none of 11 deeper ones. With their electrons kept, their levels moved by 0.05 eV (root mean square; 3% of r²SCAN's gap). With the hydroxyl, 13 r²SCAN levels differed in VASP by 0.02 eV (2% of the gap), and 11 lay on average 0.57 eV over the RPA's, HSE06's 0.36 over, DD-PBE0's 0.04 under and HISS's 0.06 over (19, 12, 1 and 2% of G₀W₀'s gap). The correction for images puts its whole charge at the H, which by a model of two point charges lowers its level by about 0.02 eV.", "lab_check": "We found no measured thermodynamic level or formation energy of this defect in an amorphous film, so those and their trends with composition are unchecked. r²SCAN and HSE06 make H a shallow donor in crystalline ZnO, In₂O₃ and β-Ga₂O₃, as H or muonium is observed to be, while DD-PBE0 and HISS put its (+1/−1) level 0.3 eV under β-Ga₂O₃'s conduction edge. In dense amorphous InGaZnO₄ each method makes the lowest H⁺ stabler than the lowest H⁻ up to the conduction edge, in all eight cells, and in HSE06 no neutral atom was stable at any of 58 sites, as measured carriers and muons imply. A hydroxyl beside two trapped electrons, which was searched after that check, is stabler than the cell's lowest H⁺ at the edge in one of them in DD-PBE0 and HISS, and in none in r²SCAN or HSE06. With no bar set, H⁻'s filled level there (at the 50 or so sites where it stood out from the valence band) was on average 27% shallower in HSE06 than a measured state that grows with H but may be OH's, and 3 to 6% deeper in HISS and DD-PBE0. Five of hydrogen's harmonic wavenumbers in crystalline ZnO and In₂O₃ were 5.3% from measured ones in r²SCAN (root mean square, with the stretches' anharmonicity taken out), which just misses our bar of 5%. HSE06's gap of amorphous InGaZnO₄ is 21% under measured ones, and DD-PBE0's and HISS's are 8 to 9% over.", "cell": {"atoms": "In24 Ga24 Zn24 O96", "side_Å": 12.91, "film's_density_g/cm³": 5.75}, "site": "cell 5, site 114, an O that was chosen at random, apart from its cell's others, but its defect then led to a lower form of the cell, in which it needn't be a typical one", "cell's_gap_eV": {"r²SCAN": 1.13, "HSE06": 2.25, "DD-PBE0": 3.22, "HISS": 3.13, "HSE06, relaxed": 2.34}, "calculated_static_permittivity_in_the_correction": 12.3, "charges": [{"charge": "+1", "starting_structures": "54, of which 3 went to another place or bonding", "hydrogen_is": "a hydroxyl", "hydrogen": [{"nearest_O_Å": 1.002, "next_O_Å": 1.67, "between_those_O_Å": 2.67, "nearest_O's_metals": "Ga at 1.89 Å (5 O), In at 2.27 Å (6 O), Ga at 2.31 Å (5 O)", "Bader_charge_e": 0.63}], "from_the_chosen_site_Å": 3.65, "film's_change": {"furthest_move": "O by 0.36 Å", "bonds_broken": "1 Ga–O"}, "atoms_within_3.5_Å_xyz": "H 0.00 0.00 0.00; O -0.61 0.79 0.00; O 1.20 -1.17 0.01; O 0.72 0.57 -2.33; Ga -2.45 0.45 0.32; Ga -1.04 0.76 -2.27; Ga 0.31 -2.60 -0.70; In 0.04 2.32 1.55; Zn 1.60 2.02 -1.10; O 2.05 1.77 0.98; In 2.11 -0.11 1.98; Zn 2.17 -0.70 -1.84; O -2.47 -0.24 -1.61; O 0.37 0.70 3.07; O -2.88 -1.06 1.18; O -2.07 1.81 1.89", "H's_wavenumbers_cm⁻¹": [2969, 1164, 968], "formation_energy_eV": {"r²SCAN": -1.04, "HSE06": -0.89, "DD-PBE0": -0.51, "HISS": -0.66, "HSE06, relaxed": -0.87}, "of_which_the_images'_correction_in_r²SCAN_eV": 0.11, "to_add_for_a_free_energy_eV": {"for its H, against 0.05 bar of H₂": {"100 °C": 0.43}}}, {"charge": "0", "searched_without": "any start from the hydroxyl beside trapped electrons, which with one electron may be a form too, and the lowest", "starting_structures": "2, of which 1 trapped their charge elsewhere in the film and 1 gave electrons to the conduction band", "no_form": "r²SCAN found none here, and the hybrids weren't tried."}, {"charge": "−1", "searched_as": "H⁻ on metal", "starting_structures": "45, of which 9 went to another place or bonding and 2 gave electrons to the conduction band", "hydrogen_is": "H on metal", "hydrogen": [{"nearest_O_Å": 2.69, "its_metals": "Zn at 1.65 Å (4 O), In at 1.88 Å (5 O)", "Bader_charge_e": -0.46}], "from_the_chosen_site_Å": 3.18, "film's_change": {"furthest_move": "O by 0.87 Å", "move_over_0.5_Å": "1 O", "bonds_broken": "1 Zn–O", "bonds_made": "1 In–O and 1 Zn–O"}, "atoms_within_3.5_Å_xyz": "H 0.00 0.00 0.00; Zn 0.18 -1.48 0.69; In -1.01 1.46 -0.63; O 2.67 -0.04 0.31; O -1.77 -1.35 1.63; O -1.28 0.26 -2.44; O 0.99 -2.35 -1.15; Zn 2.29 1.49 -0.94; O 0.81 -0.94 2.62; O 0.68 2.61 -1.14; O -0.70 2.55 1.27; O 1.87 0.06 -2.40; In 0.08 -1.30 -2.77; O -2.95 0.70 -0.41; Ga 2.43 -0.20 2.12; Zn -1.00 -0.22 3.08", "H's_wavenumbers_cm⁻¹": [1740, 749, 585], "highest_filled_Kohn–Sham_level_with_over_8%_on_H,_where_near_or_over_the_valence_edge_eV": {"HISS": -3.06}, "formation_energy_eV": {"r²SCAN": 0.52, "HSE06": 0.41, "DD-PBE0": -0.02, "HISS": 0.02, "HSE06, relaxed": 0.37}, "of_which_the_images'_correction_in_r²SCAN_eV": 0.11, "to_add_for_a_free_energy_eV": {"for its H, against 0.05 bar of H₂": {"100 °C": 0.3, "250 °C": 0.42}}}, {"charge": "−1", "searched_as": "a hydroxyl beside two trapped electrons", "starting_structures": "93, of which 41 gave electrons to the conduction band, 12 went to another place or bonding and 7 trapped their charge elsewhere in the film", "hydrogen_is": "a hydroxyl", "hydrogen": [{"nearest_O_Å": 0.966, "next_O_Å": 2.48, "between_those_O_Å": 2.71, "nearest_O's_metals": "Ga at 2.05 Å (5 O), Ga at 2.10 Å (5 O), Zn at 2.18 Å (4 O)", "Bader_charge_e": 0.57}], "trapped_electrons": {"of_the_highest_filled_level": "In with 4 O has 22% (and gains 0.64 e), Zn with 4 O has 19% (and gains 0.38 e)", "closest_of_those_metals": "In–Zn at 2.64 Å, against 3.88 in the perfect film"}, "from_the_chosen_site_Å": 2.85, "film's_change": {"furthest_move": "O by 0.89 Å", "move_over_0.5_Å": "1 O, 1 In, 1 Zn and 1 Ga", "bonds_broken": "1 In–O and 1 Zn–O", "bonds_made": "1 In–O, 1 Ga–O and 1 Zn–O"}, "atoms_within_3.5_Å_xyz": "H 0.00 0.00 0.00; O -0.71 0.17 -0.63; Ga 0.01 -0.56 -2.41; O 0.96 -1.82 -1.39; Ga -2.46 0.49 0.50; Zn -0.45 2.26 -1.17; O -1.55 0.20 2.08; O 1.29 -0.54 2.31; O 0.29 2.58 0.80; Ga -0.39 -1.20 2.51; O -0.97 -2.40 1.18; Zn 1.33 1.39 2.17; Ga 0.31 -2.94 -0.05; O 0.42 1.21 -2.86; O -2.34 2.22 -0.14; Zn 2.77 -1.49 1.35", "H's_wavenumbers_cm⁻¹": [3731, 895, 634], "trapped_electrons'_Kohn–Sham_level_eV": {"r²SCAN": -0.15, "HSE06": -0.68, "DD-PBE0": -1.52, "HISS": -1.12, "HSE06, relaxed": -0.8}, "formation_energy_eV": {"r²SCAN": 0.58, "HSE06": 0.39, "DD-PBE0": 0.0, "HISS": 0.18, "HSE06, relaxed": 0.35}, "of_which_the_images'_correction_in_r²SCAN_eV": 0.06, "to_add_for_a_free_energy_eV": {"for its H, against 0.05 bar of H₂": {"100 °C": 0.44}}, "relaxed_at_+1,_in_r²SCAN_at_the_lower_cutoff": {"over_the_form_given_at_+1_eV": 0.36, "film's_furthest_atom_from_its_first_place_Å": 0.72}}], "level_(+1/−1)_from_the_conduction_edge_eV": {"r²SCAN": 0.78, "HSE06": 0.64, "DD-PBE0": 0.24, "HISS": 0.34, "HSE06, relaxed": 0.61}, "that_level_with_each_form_at_−1_eV": {"searched as H⁻ on metal": {"r²SCAN": 0.78, "HSE06": 0.65, "DD-PBE0": 0.24, "HISS": 0.34, "HSE06, relaxed": 0.62}, "searched as a hydroxyl beside two trapped electrons": {"r²SCAN": 0.81, "HSE06": 0.64, "DD-PBE0": 0.26, "HISS": 0.42, "HSE06, relaxed": 0.61}}, "stable_charge_at_the_conduction_edge,_before_any_hop": {"r²SCAN": "+1", "HSE06": "+1", "DD-PBE0": "+1", "HISS": "+1", "HSE06, relaxed": "+1"}, "those_methods_agree_on_it": true, "notes": ["Adding this defect and undoing it lowered the cell by 0.10 eV in r²SCAN, so the search began again from the lower cell, in which the chosen O may have moved, and all values are counted from that.", "At charge +1, it settled outside the places or the bonding that were searched, and the values are for where it went.", "In the second form at −1, in r²SCAN, the highest filled level lies over the conduction edge or within 0.3 eV of it, so in a larger cell the band may take its electrons.", "In the second form at −1, a start whose charge was trapped further off, and so doesn't count as this defect's, lay 0.3 eV lower in the search."], "note_on_the_runs": "A run of rough relaxations has up to four, with the time of all and the steps of the longest.", "run_times": ["rough r²SCAN relaxations of a search, in our DFT code, 64 runs (168 to 169 atoms): 61 to 637 s each on 8 vCPUs (AMD EPYC, Intel Xeon).", "relaxations with a learned potential, and not DFT, 4 runs (169 atoms): 3 to 6 s each on one shared H100.", "r²SCAN relaxation and single point, in our DFT code, 5 runs (168 to 169 atoms): 161 to 330 s each on 8 vCPUs (AMD EPYC).", "single points in HSE06, DD-PBE0, HISS, with the search for lower states, in our DFT code, 3 runs (168 to 169 atoms): 46 to 52 s each on one H200.", "HSE06 relaxation and single point, in our DFT code, 3 runs (168 to 169 atoms): 20 to 25 s each on one H200.", "r²SCAN force constants by finite differences, in our DFT code, 3 runs (169 atoms): 241 to 1,050 s each on 8 vCPUs (AMD EPYC, Intel Xeon).", "the molecule H₂ in each method, in our DFT code (2 atoms): 52 s on one H200.", "rough r²SCAN relaxations of a search, in our DFT code, 26 runs (168 to 169 atoms): 149 to 2,629 s each on 4 vCPUs (AMD EPYC, Intel Xeon).", "single points in HSE06, DD-PBE0, HISS, with the search for lower states, in our DFT code (169 atoms): 46 s on one H100.", "HSE06 relaxation and single point, in our DFT code (169 atoms): 27 s on one H100.", "single points in r²SCAN, HSE06, DD-PBE0, HISS, with the search for lower states, in our DFT code (168 atoms): 133 s on one H200.", "single points in HSE06, with the search for lower states, in our DFT code (168 atoms): 40 s on one H200."]}